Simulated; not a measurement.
{"step": "Ni(dmap)2* → Ni(CH3N(CH3)CH2C(CH3)O)(dmap)* + H*", "abbreviations": {"dmap": "1-dimethylamino-2-propoxide, C5H12NO"}, "face": "δ-Ni₂Si(100)", "about": "Part of a network of reactions for the thermal atomic layer deposition of Ni2Si on itself. The slab was cut from the crystal at rev-vdW-DF2's lattice (a = 5.016, b = 3.715, c = 7.040 Å), and is 6.9 Å thick, with its lowest 44% of atoms held and Ni outermost. In rev-vdW-DF2 it had the lowest surface energy, by only 1 to 3%, of 57 endings of 9 low-index faces that aren't polar, each in its smallest cell, at chemical potentials midway between those of the film's equilibria with its two neighbouring solids. In rev-vdW-DF2's tests of this slab with Cl, CO and an adatom, a finer k-mesh than the energies' moved an energy of adsorption by up to 0.007 eV (0.5%), a wider cell (where the site was the same) by 0.009 eV (0.7%), and more held layers by 0.07 eV (5.0%), where the percentages are of those energies' mean size. The film is taken to be this form of the crystal, though it may grow in another, or be amorphous.", "method": "Plane-wave PAW DFT in our DFT code. rev-vdW-DF2 made the structures and vibrations, from starts that learned potentials proposed, and r²SCAN+rVV10, optB88-vdW and RPBE are single points on those structures. optB88-vdW is close kin to rev-vdW-DF2, so their agreement shows little, and RPBE has no dispersion, so it binds large fragments too weakly. A star marks what is adsorbed. Each fragment is alone in its cell on a clean face, where a film that grows is crowded and rough. Energies are electronic, with no zero-point energy unless they say so. The slab is Ni72Si36, with its lowest 48 atoms held, in a cell of 1.57 nm² by 25 Å, with a dipole correction. Its k-mesh is 2×2 shifted for structures and 2×2 shifted for energies, which are extrapolated from a Gaussian smearing of 0.2 eV. Each energy had a search for lower electronic states. rev-vdW-DF2's also tested for a magnet, and the other methods have spin only where it found one. Wavenumbers are with the slab held still, so by the reduced mass the stretch of a bond to one of its atoms is too low, by up to about half where that atom is much the lighter. Reactants and products are each at their lowest found, and apart, from runs that aren't among those timed here. For a metal complex that any cycle doses, a whole silane, H2, O2, O3 and N2O, that is only among the forms in which it lands from the gas. Free molecules and solids were relaxed in rev-vdW-DF2 too, in cells and meshes of their own, and each method has one cutoff for them and the slab. Atoms count as bonded within 1.22 times the sum of their covalent radii plus 0.1 Å, and hollows of different stacking aren't told apart.", "search": "The learned potential PET-MAD began 18 scans and 40 guesses with the bonds half made, and refined the lowest, which it also tried at 24 other places. Another learned potential climbed from 32 copies of the lowest tops. DFT tried 4 of the lowest paths, and a lower one may exist. Moves between sites and conformers are taken to be faster than the step. One calculator jumped between all these structures, which is the likely cause of any warning on its trajectory's energy.", "known_errors": ["Against 15 barriers of small molecules on Ru, Rh, Ir and NiAl, derived from measurements (three are those of functionals that match molecular beams, one of them RPBE), the mean absolute error was 0.41 eV (46% of the mean size) in rev-vdW-DF2, 0.50 (55%) in r²SCAN+rVV10, 0.35 (39%) in optB88-vdW and 0.16 (18%) in RPBE. On average rev-vdW-DF2 put the 7 from the gas 0.56 eV (77%) too low, the 5 splittings on the surface 0.29 eV (31%) too low and the 3 recombinations 0.28 eV (22%) too high. In rev-vdW-DF2, 29 differences between them of over 0.2 eV (0.87 on average) were 58% off, and 86% had the right sign. So rev-vdW-DF2 missed our pass mark (0.2 eV and 25%, with differences under 50% off and 85% right in sign). RPBE met it. Trends between faces are barely tested. No measured case had a halogen, a precursor or a large ligand, or was on Mo or a silicide.", "In all 26 whole reactions that were checked against tabulated enthalpies (of metal halides, carbonyls and RuO₄), all four methods put the way from the gaseous precursor to the film too far uphill, by a mean 1.6 to 1.9 eV a molecule (47% to 57% of the mean size). Their spread doesn't show this error, and how it's shared among the steps is unknown.", "A random 162 steps were searched again on PET-MAD alone, about three times as hard and from another seed. In rev-vdW-DF2 its top was over 0.1 eV lower (about 14% of a typical barrier) in 24, and that much higher in 11. Only 10 of the lower ones were converged saddles that lead to the products, and those were at most 0.5 eV lower.", "As a test of the program alone, VASP made r²SCAN+rVV10 single points on the same structures for 1099 steps of smaller fragments without spin. Its barriers differed from our DFT code's by a mean 0.004 eV (0.6% of their mean size), and by at most 0.03."], "outcome": "The top is a saddle that was converged on DFT's forces, with a negative curvature along its mode. DFT relaxations from its two sides gave the structures before and after it. Those could stop at 0.05 eV/Å, so either may be a shelf and no true minimum.", "top_above_the_reactants_eV": {"rev-vdW-DF2": 1.15, "r²SCAN+rVV10": 1.13, "optB88-vdW": 1.28, "RPBE": 1.28, "range": "0.15 eV, 12% of their mean size (0.15 eV without RPBE)"}, "top_above_the_free_molecule_eV": {"rev-vdW-DF2": -1.49, "r²SCAN+rVV10": -1.91, "optB88-vdW": -1.53, "RPBE": 0.91, "range": "2.82 eV, 193% of their mean size (0.42 eV without RPBE)", "signs": "differ, but only by RPBE's"}, "reaction_energy_eV": {"rev-vdW-DF2": -0.62, "r²SCAN+rVV10": -0.58, "optB88-vdW": -0.43, "RPBE": -0.24, "range": "0.38 eV, 81% of their mean size (0.19 eV without RPBE)", "signs": "agree"}, "rates": {"about": "By transition-state theory, at kT/h over the highest in free energy of the top and the two sides, with no tunnelling, diffusion or count of equivalent paths. Where two fragments meet, a constant is per site, and is to be multiplied by both coverages. The adsorbate's atoms vibrate harmonically on a rigid slab, with imaginary modes and those under 50 cm⁻¹ raised to that, which understates the entropy of what is loosely bound.", "°C": [200, 300, 400], "forward": {"rev-vdW-DF2_zero_point_change_to_the_top_eV": -0.21, "rev-vdW-DF2_prefactor_over_the_top_at_300_°C_per_s": "6.1e+12", "log10_rate_constant_per_s": {"rev-vdW-DF2": [2.6, 4.5, 5.8], "r²SCAN+rVV10": [2.8, 4.6, 5.9], "optB88-vdW": [1.3, 3.3, 4.8], "RPBE": [1.3, 3.3, 4.8], "range": [1.5, 1.3, 1.1], "range_without_RPBE": [1.5, 1.3, 1.1]}}, "backward": {"rev-vdW-DF2_zero_point_change_to_the_top_eV": -0.03, "rev-vdW-DF2_prefactor_over_the_top_at_300_°C_per_s": "3.8e+12", "log10_rate_constant_per_s": {"rev-vdW-DF2": [-5.9, -2.7, -0.4], "r²SCAN+rVV10": [-5.4, -2.2, 0.0], "optB88-vdW": [-5.3, -2.2, 0.0], "RPBE": [-3.3, -0.5, 1.4], "range": [2.6, 2.2, 1.8], "range_without_RPBE": [0.6, 0.5, 0.4]}}, "from_the_gas": {"about": "Of an ideal gas that is trapped at every collision, and then either leaves or takes this step, on 15 sites a nm².", "collisions_per_site_and_s_at_10_Pa": [5000.0, 4500.0, 4200.0], "log10_chance_per_collision": {"rev-vdW-DF2": [0.0, 0.0, 0.0], "r²SCAN+rVV10": [0.0, 0.0, 0.0], "optB88-vdW": [0.0, 0.0, 0.0], "RPBE": [-14.2, -12.6, -11.5], "range": [14.2, 12.6, 11.5], "range_without_RPBE": [0.0, 0.0, 0.0]}}}, "in_rev-vdW-DF2": {"apart": {"Ni(dmap)2*": "Ni to 2 Ni; O to 1 Ni (×2)", "Ni(CH3N(CH3)CH2C(CH3)O)(dmap)*": "Ni to 3 Ni and 3 Si; O to 1 Si; N to 1 Ni; C to 1 Ni; O to 1 Ni", "H*": "H to 2 Ni"}, "along_the_path": {"before": {"eV_against_the_top_on_the_structures_mesh": -1.13, "parting_C6–H7_Å": 1.11, "bonded": "Ni to 2 Ni and 1 Si; O to 1 Ni (×2)"}, "top": {"eV_against_the_top_on_the_structures_mesh": 0.0, "parting_C6–H7_Å": 1.63, "bonded": "Ni to 1 Ni; C to 1 Ni; H to 2 Ni; O to 1 Ni (×2)"}, "after": {"eV_against_the_top_on_the_structures_mesh": -0.12, "parting_C6–H7_Å": 2.18, "bonded": "Ni to 1 Ni; C to 1 Ni; H to 2 Ni; O to 1 Ni (×2)"}}, "at_the_top": {"bonds_to_the_slab_Å": {"Ni1–Ni(s)": [2.68], "C6–Ni(s)": [2.14], "H7–Ni(s)": [1.67, 1.74], "O8–Ni(s)": [2.02], "O27–Ni(s)": [1.97]}, "own_bonds_Å": {"C2–C6": 1.51, "Ni1–O8": 1.88, "C6–O8": 1.36, "C6–C9": 1.52, "Ni1–N12": 2.07, "C9–N12": 1.49, "N12–C13": 1.48, "N12–C17": 1.48, "C21–C25": 1.52, "Ni1–O27": 1.85, "C25–O27": 1.44, "C25–C28": 1.52, "Ni1–N31": 2.05, "C28–N31": 1.49, "N31–C32": 1.48, "N31–C36": 1.48}, "bader_charge_e": -0.06, "bader_charges_e": {"Ni1": 0.8, "C2": 0.0, "C6": 0.5, "O8": -1.03, "C9": 0.3, "N12": -0.92, "C13": 0.27, "C17": 0.31, "C21": 0.0, "C25": 0.5, "O27": -1.0, "C28": 0.28, "N31": -0.92, "C32": 0.3, "C36": 0.29}, "work_function_eV": {"clean": 4.96, "with_it": 3.15}, "d_band_centre_of_the_bonded_atoms_when_clean_eV": -1.44, "largest_move_of_a_slab_atom_Å": 0.35, "wavenumbers_cm-1": "478i 45 57 66 85 96 109 113 123 153 165 168 182 184 200 206 218 224 234 259 272 282 284 303 310 324 338 348 370 400 407 430 464 466 483 487 522 527 582 620 649 812 828 831 841 895 906 917 930 977 990 994 997 1023 1046 1066 1076 1079 1114 1125 1137 1148 1155 1169 1197 1226 1227 1247 1268 1288 1304 1317 1332 1332 1338 1347 1377 1380 1398 1401 1406 1411 1414 1417 1420 1422 1425 1429 1430 1433 1441 1448 1454 1455 2832 2860 2877 2888 2890 2892 2896 2901 2910 2938 2956 2970 2974 2989 2998 2999 2999 3001 3014 3030 3043 3044 3049", "structure_Å": "Ni1 0.00 0.00 2.26; C2 -3.02 2.77 2.50; H3 -3.27 2.66 3.57; H4 -3.82 2.30 1.91; H5 -2.98 3.84 2.26; C6 -1.69 2.10 2.23; H7 -1.11 2.76 0.86; O8 -1.72 0.74 2.20; C9 -0.57 2.65 3.09; H10 -0.35 3.70 2.85; H11 -0.95 2.62 4.13; N12 0.66 1.81 3.02; C13 1.75 2.49 2.30; H14 2.16 3.32 2.91; H15 2.55 1.76 2.08; H16 1.37 2.90 1.35; C17 1.16 1.50 4.38; H18 1.45 2.43 4.90; H19 2.03 0.85 4.29; H20 0.38 0.99 4.96; C21 3.11 -2.61 2.75; H22 3.11 -3.06 1.74; H23 3.23 -3.42 3.49; H24 3.97 -1.93 2.84; C25 1.82 -1.85 2.99; H26 1.86 -1.43 4.02; O27 1.69 -0.73 2.11; C28 0.56 -2.70 2.86; H29 0.53 -3.15 1.86; H30 0.53 -3.52 3.61; N31 -0.62 -1.81 3.00; C32 -0.93 -1.58 4.43; H33 -0.04 -1.21 4.96; H34 -1.26 -2.52 4.91; H35 -1.73 -0.83 4.51; C36 -1.82 -2.40 2.36; H37 -2.65 -1.69 2.44; H38 -1.61 -2.59 1.31; H39 -2.09 -3.35 2.85; Ni(s) 1.47 -0.75 0.15; Ni(s) -1.59 1.29 0.25; Ni(s) -0.37 3.36 -0.59"}}, "notes": ["Ni(dmap)2* is taken as it lands from the gas, with no full bond from its Ni to the slab. A form with one may be much lower, and may be the one in which it lands on another face.", "Whatever has over nine atoms other than H is in a wider cell than the rest. Each energy is taken against its own cell's clean slab."], "run_times": ["a search for a fragment's poses with the learned potential PET-MAD (147 atoms): 1,994 s on 16 vCPUs (AMD EPYC).", "a search for a step's saddles with the learned potential PET-MAD (147 atoms): 2,768 s on 16 vCPUs (Intel Xeon).", "rev-vdW-DF2 search for a saddle and its ends in our DFT code, with the learned potential PET-MAD choosing the steps, 2 runs (147 atoms): 2,327 to 5,135 s each on 16 vCPUs (Intel Xeon).", "rev-vdW-DF2 relaxation of a slab in our DFT code (108 atoms): 70 s on 16 vCPUs (AMD EPYC).", "rev-vdW-DF2 single point on a slab in our DFT code, with a search for lower electronic states, 3 runs (108 to 147 atoms): 65 to 1,209 s each on 16 vCPUs (AMD EPYC, Intel Xeon).", "r²SCAN+rVV10 single point on a slab in our DFT code, with a search for lower electronic states, 2 runs (108 to 147 atoms): 272 to 324 s each on 16 vCPUs (AMD EPYC).", "optB88-vdW single point on a slab in our DFT code, with a search for lower electronic states, 2 runs (108 to 147 atoms): 76 to 154 s each on 16 vCPUs (AMD EPYC, Intel Xeon).", "RPBE single point on a slab in our DFT code, with a search for lower electronic states, 2 runs (108 to 147 atoms): 70 to 94 s each on 16 vCPUs (AMD EPYC, Intel Xeon).", "searches for saddles and their ends with a learned potential, and not DFT (147 atoms): 13 s on one shared H100.", "rev-vdW-DF2 force constants of an adsorbate by finite differences in our DFT code, 7 runs (147 atoms): 882 to 4,498 s each on 16 vCPUs (AMD EPYC, Intel Xeon)."]}